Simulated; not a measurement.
{"formula": "SrRh2H7", "space_group": "Cmmm", "property": "optical response and colour of a metal", "method": {"name": "r²SCAN", "program": "dft", "known_error": "In our tests on 21 metals, its reflectance near 633 nm missed the measured one by 4 percentage points in the median, but by 19 to 28 in copper, TiN and AuAl₂, and in an earlier test by 38 in VN."}, "notes": ["The spectrum is that of independent particles, without local fields or spin–orbit coupling. The free electrons' damping isn't calculated, but taken as 0.1 eV. The transitions between bands are smeared by 0.1 eV, and their lifetimes, which would smooth peaks and dips, are left out.", "The lowest plasmon is taken as the first energy at which ε₁ rises through zero with an ε₂ under 2, or under 5 if that zero is sharp. The strongest peak of energy loss can lie far higher."], "caution": "Some of these results are doubtful; see the notes after them.", "structure": {"cell": {"a": 5.328, "b": 9.214, "c": 3.593}, "sites": [["Sr", "2a", 0, 0, 0], ["Rh", "4j", 0, 0.3142, 0.5], ["H", "2c", 0.5, 0, 0.5], ["H", "4i", 0, 0.3185, 0], ["H", "8q", 0.1843, 0.154, 0.5]], "relaxed_in": "r²SCAN", "starting_structure": "a calculated one from the Open Quantum Materials Database"}, "values": {"unscreened_plasma_energy_of_free_electrons_eV": 4.65, "least_unscreened_plasma_energy_over_polarisations_eV": 1.0, "polarisation_of_plasmon_and_onset": "along c", "lowest_plasmon_eV": 3.84, "interband_onset_eV": null, "width_of_clear_window_above_plasmon_eV": 0.0, "reflectance_percent": {"450 nm": 43, "550 nm": 57, "633 nm": 58, "650 nm": 58}, "permittivity_at_633_nm": {"ε1": 1.4, "ε2": 6.9}, "interband_ε2": {"0.5 eV": 8.3, "0.75 eV": 7.1, "1 eV": 6.5, "1.25 eV": 4.4, "1.5 eV": 4.9, "2 eV": 7.0, "3 eV": 4.2, "5 eV": 3.2}, "colour_CIELAB": {"L*": 79, "a*": -1, "b*": 13, "C*": 13}, "sunlight_absorbed_by_an_opaque_piece_percent": 47, "daylight_through_a_10_nm_film_percent": 45, "width_of_hyperbolic_range_eV": 1.76, "absorption_of_a_small_sphere_in_water_um2_per_um3": {"400 to 700 nm": 35, "700 to 1350 nm": 2.7}, "mean_interband_ε2_from_800_to_2500_nm": 6.1}, "ground_state": {"method": "r²SCAN", "program": "dft", "energy_above_hull_meV_per_atom": 14, "magnetic_order": "none"}, "notes_on_the_results": {"notes": ["A reflectance is a flat surface's at normal incidence, and the colour is that of its mirror reflection in daylight. They and ε are means over polarisations. The film is free-standing, and the sunlight is AM1.5G. The sphere is far smaller than the wavelength, and a value for a range is a mean over photon energy.", "The crystal is so anisotropic that the film is calculated from the whole tensor of ε, and not from its mean. The film's value is the daylight that passes through flat grains which are much wider than the wavelength, averaged over all their orientations, for unpolarised light that falls face on. A single crystal 10 nm thick would pass 31 to 56%, depending on its orientation. A film whose grains are far smaller than its thickness would pass 45%, by Bruggeman's effective medium. We haven't tested either model of the grains against a measured film, and grains of a size between them can give a value outside both.", "The free electrons' plasma energy is 4.65 eV (1.0 along a, 1.6 along b and 7.8 along c). The plasmon is given for light polarised along c, where the crystal conducts best. With the transitions between bands, the lowest plasmon lies at 3.84 eV, where that polarisation's ε₁ rises through zero and ε₂, with the free electrons' part, is 1.2. By axis, the lowest plasmons are: none under 8 eV (a zero at 0.30 eV is too damped) along a, none under 8 eV (a zero at 0.36 eV is too damped) along b and 3.84 eV along c.", "Up to 8 eV, the mean ε₂ of the transitions between bands has local peaks of 7.9 at 2.1 eV, 5.0 at 3.9 eV and 5.3 at 6.4 eV. For light polarised along c, the ε₂ of the transitions between bands is already over 1 at 0.3 eV, the lowest energy that is looked at, so no onset is given. But it falls under 1 higher up. Counting only energies below 5 eV, it stays there longest from 1.72 eV, and that stretch ends at 2.35 eV. It is over 1 at the plasmon, so no clear window, in which it would stay under 1, opens there.", "At 633 nm, by axis, ε is 15 + 5.6i along a, 2.0 + 14i along b and −12 + 1.6i along c. Depending on the polarisation, it reflects 36% along a, 45% along b and 94% along c, a contrast of 57 points by the unrounded values.", "Between 0.5 and 5 eV, a small sphere of it in water absorbs with its most prominent peak at 3.10 eV, where its cross-section for each volume is 83 μm² per μm³ and ε is −3.1 + 1.5i for the polarisation that absorbs most. The sphere's plasmon needs ε₁ near −3.5 and a small ε₂.", "From 0.38 eV to 2.14 eV the crystal is hyperbolic: ε₁ is negative for one polarisation and positive for another, and in both larger in size than ε₂. The loss matters least at 1.26 eV, where ε is 11 + 1.5i along a, 8.2 + 9.7i along b and −37 + 5.2i along c. Its lower end is set by the positive ε₁, and just beyond it ε is 3.5 + 3.6i along a. Its upper end is set by the positive ε₁, and just beyond it ε is 11 + 11i along a. The next widest such range is from 2.32 to 2.70 eV.", "Its free electrons move almost only along one direction. Such a metal often opens a gap by a Peierls distortion, which needs a larger cell or less symmetry than the relaxation allows."]}, "run_times": {"this_property": ["r²SCAN single point with independent-particle optics (10 atoms, 648 k-points, 324-point k-mesh for the optics, 74 bands, k·p interpolation between the k-points): 61 s on 4 vCPUs (Intel Xeon)."]}}